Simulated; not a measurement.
{"formula": "ZrPd5Al4", "space_group": "P4/mmm", "property": "magnetic moments under pressure", "method": {"name": "r²SCAN, from cells of slightly less and more volume with the shape and atoms relaxed, at 0 K", "program": "dft", "known_error": "In our tests of r²SCAN on three strongly magnetic metals, the net moment's fall with pressure was within 12% of the measured one in two of them, but three times too small in YFe₂, and in 29 crystals whose d ln m/d ln V was 1 or more, another meta-GGA found no magnetic order in half, and typically differed by a factor of two in the rest."}, "caution": "The crystal's structure or ground state is in some doubt; see the notes after the results.", "values": {"log_moment_slope_with_log_volume": null, "hydrostatic_bulk_modulus_GPa": 164}, "structure": {"cell": {"a": 3.028, "c": 16.321}, "sites": [["Zr", "1a", 0, 0, 0], ["Pd", "1d", 0.5, 0.5, 0.5], ["Pd", "2h", 0.5, 0.5, 0.1257], ["Pd", "2h", 0.5, 0.5, 0.3107], ["Al", "2g", 0, 0, 0.2151], ["Al", "2g", 0, 0, 0.4055]], "relaxed_in": "r²SCAN", "starting_structure": "a calculated one from the Alexandria database"}, "ground_state": {"method": "r²SCAN", "program": "dft", "energy_above_hull_meV_per_atom": 47, "magnetic_order": "ferromagnetic", "kind_of_order_is_decided_in_this_method": false}, "notes_on_the_results": {"notes": ["With 2% less and more volume (steps of 0.02 in ln V), and the shape and atoms relaxed, in the same magnetic order, the pressure changes by +3.43 and −3.13 GPa, which is a bulk modulus of 164 GPa. Each 1% of volume changes a by 0.37% and c by 0.26%.", "The moments are too weak for a slope, at 0.014 μB per atom. From the squeezed cell to the stretched one, the integral of the spin density's size is 0.008, 0.014 and 0.019 μB per atom.", "The remaining notes are on the crystal's structure and ground state.", "DFT often gives a metal weak moments that the real one lacks, so this one's may not be real."]}, "run_times": {"this_property": ["r²SCAN relaxation in a fixed cell, 5 runs (10 atoms, 576 k-points, spin-polarised): from 17 s to 59 s (both of those: 3 steps) on 16 vCPUs, summing to 3.0 min."]}}